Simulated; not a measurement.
{"series": "N in place of the C on the dangling bonds in a stack of Al₂O₃ on 4H-SiC(0001)", "what_changes": "the site", "about": "These values are gathered from the members' own records, and the series may have further members that aren't given here. A pair of members is compared in the methods that have both. The methods disagree on it if two put it in opposite orders, each by more than any stated margin, and it's otherwise too close to tell if one is within that margin. Signs are counted likewise. A percentage is null where the mean size is within the margin. Agreement between methods doesn't show that they're right.", "quantities": [{"quantity": "the energy that passivation takes up, in eV, with atoms exchanged with their elements and the Fermi level at mid-gap in 4H-SiC", "methods_and_checks": ["Plane-wave PAW DFT, with waves that fade out about a cutoff of 510 eV and end at 561, the one k-point (¼, ¼, ¼) and 0.01 eV of Gaussian smearing. The meta-GGA r²SCAN and the screened hybrid HSE06 each relaxed all the atoms, at a fixed lattice. The learned potential PET-MAD proposed the forms. Each defect is in its lowest held charge, and a group such as OH is whole unless a note says otherwise. A layer's band edges are calculated apart, in the same functional on a k-mesh, and lined up by the potential at its inner atoms. They are the bulk material's, and lack a thin layer's confinement, though a monolayer's are those of the lone sheet. A crystal's have r²SCAN's shift from spin–orbit coupling, which nothing else has, and a glass's lie in the tails of its bands. Against 10 measured activation energies of H₂'s reaction with dangling bonds and of the H's loss, with zero-point terms, HSE06 was 0.35 eV off on average (16% of their size). That missed our marks, but beat predicting no change between like cases. The others' mean misses were: HISS 0.36 eV (17%), r²SCAN 0.39 eV (18%). At the Si and Ge of a channel, its barriers counted from H₂ in the gas were on average 0.33 eV too low (21%), and its energies to free an H atom 0.48 eV too high (18%). Some of the measured barriers count from H₂ dissolved in the oxide, which could move that first error by 0.1 eV (6%) either way. Those are all in Si, SiGe, SiC or SiO₂, and no other material's, passivant's or step's energy was checked. r²SCAN's anharmonic X–H stretches were on average 2.6% from 12 measured ones, some of them on free surfaces. That failed our check, as it did no better between like cases than predicting no change. Against 10 measured levels of dangling bonds at Si and SiC under SiO₂, HSE06 was 0.58 eV off on average (28% of the gap). That failed our check, as it did no better between like cases than predicting no change. On Si its +1/0 levels were on average 0.31 eV too low (28%), and its 0/−1 levels 0.13 eV too high (12%). On SiC those of a C adatom over a second-layer C, which may not be the measured centre, were 2.01 eV too high (62%). On the hollow site, which was tried afterwards, its +1/0 level was 0.43 eV too low (13%), and its 0/−1 level 0.92 eV too high (28%). Against 46 measured levels of main-group defects in bulk crystals, placed in the middle of such stacks' channels, HSE06 gave a value for 43, and was 0.13 eV off on average (7% of the gap). That missed our marks, but beat predicting no change between like cases. Against 24 measured levels of transition metals placed likewise, HSE06 was 0.18 eV off on average (13% of the gap). That passed our check. Against 9 measured levels in insulators, which are less surely assigned, HSE06 gave a value for 7, and was 0.54 eV off on average (8% of the insulator's calculated gap), mostly too low. That missed our marks, but beat predicting no change between like cases. Against 36 measured valence offsets at insulators, HSE06 was 0.73 eV off on average (36% of their size), mostly too low. That missed our marks, but beat predicting no change between like cases. HSE06's isotropic hyperfine couplings were a median of 22% from 9 measured ones. That missed our marks, but beat predicting no change between like cases. For Al₂O₃ on 4H-SiC(0001), the HSE06 barrier for holes from 4H-SiC into amorphous Al₂O₃, at its (0001) face, is 0.25 eV (14%) under one laboratory's measurement. For Al₂O₃ on 4H-SiC(0001), the HSE06 barrier for electrons from 4H-SiC into amorphous Al₂O₃, at its (0001) face, is 0.89 eV (57%) under one laboratory's measurement. On Al₂O₃ on 4H-SiC(0001): The disorder of so small a cell leaves a built-in field of about 0.9 V/nm in the film, in HSE06, which shifts its levels with depth."], "members": [{"member": "a dangling bond on C, backed by three Si, at H169, 1.0 Å into the 4H-SiC from interface 2, the C face, (000-1), of 4H-SiC under Al₂O₃", "note": "At mid-gap HSE06 has the charge −1 when bare, and 0 with the passivant.", "HSE06": -3.07, "HISS": -3.3, "r²SCAN": -2.97}, {"member": "a dangling bond on C, backed by three Si, at H172, 1.1 Å into the 4H-SiC from interface 2, the C face, (000-1), of 4H-SiC under Al₂O₃", "note": "At mid-gap HSE06 has the charge −1 when bare, and 0 with the passivant.", "HSE06": -3.01, "HISS": -3.26, "r²SCAN": -2.94}], "agreement": {"margin": 0.05, "all methods": {"on_each_member's_sign": {"agree": 2, "disagree": 0}, "on_each_pair's_order": {"agree": 0, "disagree": 0, "too_close_to_tell": 1}}, "HISS against HSE06": {"on_each_member's_sign": {"agree": 2, "disagree": 0}, "on_each_pair's_order": {"agree": 0, "disagree": 0, "too_close_to_tell": 1}, "mean_difference": -0.24, "mean_absolute_difference_as_percent_of_the_mean_size": 7.9, "mean_absolute_difference_in_changes_between_members_as_percent_of_their_mean_size": 33.3}, "r²SCAN against HSE06": {"on_each_member's_sign": {"agree": 2, "disagree": 0}, "on_each_pair's_order": {"agree": 0, "disagree": 0, "too_close_to_tell": 1}, "mean_difference": 0.085, "mean_absolute_difference_as_percent_of_the_mean_size": 2.8, "mean_absolute_difference_in_changes_between_members_as_percent_of_their_mean_size": 50.0}}}]}